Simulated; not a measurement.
{"formula": "U3Hf2ZrN6", "space_group": "C2/m", "property": "magnetic ground state among collinear orders", "method": {"name": "r²SCAN", "program": "dft", "known_error": "On compounds of Ce, Yb and the actinides in our tests, it told rightly whether a magnet has a net moment or is an antiferromagnet in 29 of 41, and gave moments to 30 of 43 that have no magnetic order. Its competing phases and elements may have used any of our builds. Put on one zero, their energies agreed within 0.13 meV per atom in nine of ten, but about one magnetic run in fifty ended in another state."}, "notes": ["The moments are spins alone, and a site's is that within a sphere whose radius is about 0.4 of its atom's shortest bond.", "A label such as U1 counts that element's sites, in the structure's order.", "The values with spin–orbit coupling rest on a further run, with no atom moved and the spins started along c. All the others leave it out. A small change in an actinide's spin doesn't show that the coupling matters little.", "The polarisation is averaged over about 0.1 eV.", "A partly filled 5f shell has several states in r²SCAN, and a calculation can end in one that is up to 0.1 eV per atom above the lowest, with another gap and another ranking of the magnetic orders. In our tests, r²SCAN's volumes for metals with moments on uranium ran from 4% too small to 7% too large. In our tests against measurement, r²SCAN bound U₂N₃ too strongly, by 0.12 to 0.15 eV per atom, though it had UN's formation energy right.", "The moments on uranium are the spins alone, without the orbital moment, which opposes the spin and is usually as large or larger. The real moments on uranium, and their order, may be quite different, and in many such metals they vanish.", "DFT can miss strong correlation in the 5f bands of uranium, so the real states at the Fermi level may be quite different.", "r²SCAN can give a metal moments that are too large, or that the real one lacks, and can choose the wrong order."], "caution": "Some of these results are doubtful; see the notes after them.", "values": {"magnetic_order": "ferromagnetic", "kind_of_order_is_decided_in_this_method": true, "net_moment_μB_per_formula_unit": 6.46, "magnetisation_T": 0.48, "site_moments_μB": {"U1": 1.64, "U2": 1.64, "N1": -0.05, "N2": -0.04}, "spin_polarisation_at_fermi_level_percent": 5, "with_spin_orbit": {"sizes_of_spin_moments_μB": {"U": 1.53}, "net_spin_moment_μB_per_formula_unit": 6.11}, "without_it_on_the_same_k_points": {"sizes_of_spin_moments_μB": {"U": 1.63}, "net_spin_moment_μB_per_formula_unit": 6.44}, "list_of_orders": [{"order": "parallel spins", "energy_meV_per_magnetic_atom": 0}, {"order": "spins opposed in none of the U2–U2 pairs at 3.25 Å, none of the U1–U2 pairs at 3.26 Å and all at 6.01 Å", "energy_meV_per_magnetic_atom": 5.9}, {"order": "spins opposed in none of the U2–U2 pairs at 3.25 Å, 1/3 of the U1–U2 pairs at 3.26 Å and half at 6.01 Å", "energy_meV_per_magnetic_atom": 87}, {"order": "spins opposed in all of the U2–U2 pairs at 3.25 Å, half of the U1–U2 pairs at 3.26 Å and half at 6.01 Å", "energy_meV_per_magnetic_atom": 115}]}, "structure": {"cell": {"a": 5.65, "b": 9.785, "c": 6.021, "beta": 108.24}, "sites": [["U", "2a", 0, 0, 0], ["U", "4g", 0, 0.3338, 0], ["Hf", "4h", 0, 0.1667, 0.5], ["Zr", "2d", 0, 0.5, 0.5], ["N", "4i", 0.2347, 0, 0.718], ["N", "8j", 0.2418, 0.3311, 0.7185]], "relaxed_in": "r²SCAN", "starting_structure": "a calculated one from the Alexandria database"}, "ground_state": {"method": "r²SCAN", "program": "dft", "energy_above_hull_meV_per_atom": 1}, "notes_on_the_results": {"notes": ["By their coarse meshes of k-points, the list's energies can be several meV off.", "This is the lowest state found from 16 collinear starts. The list's distances and energies, per U, are from rougher runs with fewer k-points, on the structure relaxed from parallel spins. With the two compared states relaxed and with the full k-points, the best other state lies 6.0 meV per U higher. The list leaves out further states, from +109 up."]}}